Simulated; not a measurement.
{"subject": "a clean grain boundary", "material": "Ta (bcc)", "boundary": "Σ3 (552)/(112)[1-10] asymmetric tilt boundary", "method": "Plane-wave PAW DFT in our DFT code, at 0 K, without vibrations or spin–orbit coupling. The cell is a periodic bicrystal of 122 atoms, with two equivalent boundaries about 14 Å apart. r²SCAN relaxed its atoms (to 0.01 eV/Å, from a shaken start in place of the program's test for saddles) and its third vector, with the other two held at r²SCAN's bulk lattice. The boundary's energy is the bicrystal's excess over the perfect crystal, on the same k-points in the plane. The work of separation is the energy to part one boundary into two faces in the same repeat, so it has no plastic work and no larger reconstruction. The faces are as the cut leaves them, and may keep part of the boundary. r²SCAN relaxed the faces on a coarser mesh, and their energy is on the bicrystal's. The values in PBEsol and RPBE are single points on r²SCAN's structures, scaled evenly to each method's own bulk volume. The bicrystal's mesh has 48 k-points, a Gaussian smearing of 0.15 eV is extrapolated to none, and the smooth cutoff's middle is 450 eV in r²SCAN, 450 eV in PBEsol and 450 eV in RPBE. The search for lower electronic states was on for these energies.", "search": "Potentials only proposed the structures. 5,070 trials, many with annealing, varied the grains' slide and the boundary's number of atoms, in repeats of up to 2 coincidence cells. Most ran on the learned potential NEP89, and the learned potential PET-MAD ranked the best. The first two searches, which were independent, did not end on the same energy. r²SCAN relaxed 4 candidates, and this is the lowest that ended soundly, or the simplest within 0.003 J/m² plus 0.7% of it. The cut is the weakest that the potential found among 102 flat and wavy ones, with the two weakest compared in r²SCAN.", "lab_check": "This sort missed its lab check, of clean boundaries in metals. The median of three of our higher-energy boundaries stood for a polycrystal. The energies were measured hot, and ours are at 0 K. Works of separation are unchecked.", "our_tests": "These are of samples from all our crystals. Of 62 boundaries searched again, about three times as long and from other seeds, 4 fell by 3 to 5% in energy and no other by over 1%. In 30, grains 1.7 times as thick changed the energy by 1.3% on average (at most 6.5%), and the excess volume by 0.03 Å (10% of its mean). Relaxing 13 again, with no symmetry and the program's own tolerances and test for saddles, left 12 within 0.5%, while one grain of the other transformed. On six, VASP's r²SCAN was within 3% of our DFT code's in the work of separation, and in the energy within 4%, or 0.003 J/m² for a twin of 0.02.", "doubts": ["Some of these results are doubtful; see the notes after them."], "geometry": {"disorientation_deg": 60.0, "lower_grain's_directions": {"x": "[1-10]", "y": "[11-5]"}, "r²SCAN_lattice_constants_A": [3.305, 3.305, 3.305], "in_series": ["the misorientation of the (111) twin, on other planes through [1-10], at 19.5° (the plane's inclination to (111))"]}, "boundary_energy_J_m2": {"r²SCAN": 1.197, "PBEsol": 1.26, "RPBE": 1.102}, "work_of_separation_J_m2": {"r²SCAN": 4.56, "PBEsol": 4.6, "RPBE": 3.91}, "agreement": "The methods agree on the sign of the boundary's energy, and span 13% of r²SCAN's value. The methods agree on the sign of the work of separation, and span 15% of r²SCAN's value.", "r²SCAN_plain_faces": {"about": "r²SCAN relaxed the perfect crystal's slab, 14 Å thick or more and in its smallest repeat, at the flat cut on this plane that the potential found weakest. Where the grains' planes differ, it's the mean of their two slabs. The work to those faces is the work of that cleaving less the boundary's energy.", "work_of_cleaving_the_perfect_crystal_J_m2": 5.73, "work_of_separation_to_those_faces_J_m2": 4.53}, "r²SCAN_form": {"about": "A bond joins atoms within 3.99 Å. An atom is disturbed if its nearest shells, of twelve or more atoms, lie, as a root mean square, over a tenth of the shortest bond from their places in either grain. A hole's radius is the distance from its middle to the nearest nucleus. Counts are for one boundary.", "excess_volume_A3_per_A2": 0.19, "repeat_in_coincidence_cells": 2, "repeat's_area_A2": 80.3, "the_boundary's_plane_is": "no mirror or glide plane", "disturbed_atoms_per_nm2": 36.1, "net_bonds_missing_per_nm2": 5.0, "bonds_cut_in_separation_per_nm2": 57.3, "shortest_distances_A": {"bicrystal": {"Ta–Ta": 2.59}, "bulk": {"Ta–Ta": 2.86}}, "roomiest_hole's_radius_A": {"bicrystal": 2.09, "bulk": 1.85}}, "r²SCAN_sites": {"about": "The 12 most disturbed of the boundary's unlike sites, and then the bulk's.", "columns": ["element", "height_over_the_boundary_A", "in_each_repeat", "bonds", "shortest_bond_A", "mean_bond_A", "voronoi_volume_A3", "bader_charge_e"], "rows": [["Ta", 0.33, 1, 12, 2.76, 2.9, 16.8, -0.17], ["Ta", -0.48, 2, 14, 2.7, 3.09, 17.9, -0.11], ["Ta", 0.3, 1, 12, 2.73, 2.92, 17.2, -0.15], ["Ta", 1.28, 2, 16, 2.85, 3.24, 20.1, 0.17], ["Ta", 0.74, 1, 11, 2.59, 2.94, 18.2, -0.17], ["Ta", 2.36, 1, 16, 2.86, 3.19, 19.5, 0.23], ["Ta", -0.18, 1, 17, 2.91, 3.31, 21.4, 0.29], ["Ta", -1.07, 2, 13, 2.82, 3.0, 18.2, 0.06], ["Ta", 1.7, 2, 13, 2.8, 2.98, 17.9, 0.05], ["Ta", -2.76, 1, 16, 2.82, 3.19, 19.6, 0.28], ["Ta", -1.48, 1, 13, 2.73, 3.02, 18.0, -0.15], ["Ta", 1.69, 2, 13, 2.74, 3.05, 18.2, -0.16], ["Ta", "bulk", null, 14, 2.86, 3.05, 18.0, 0.0]]}, "r²SCAN_other_forms": [{"repeat_in_coincidence_cells": 2, "boundary_energy_J_m2": 1.255, "excess_volume_A3_per_A2": 0.18}, {"repeat_in_coincidence_cells": 2, "boundary_energy_J_m2": 1.274, "excess_volume_A3_per_A2": 0.18}], "r²SCAN_structure": {"about": "The relaxed bicrystal, in Cartesian Å. One boundary lies at z = 13.91, and the other at about 0.", "cell": [[9.347, 0.0, 0.0], [0.0, 8.586, 0.0], [0.0, -4.142, 27.82]], "atoms": ["Ta 7.01 5.41 0.32", "Ta 0.80 6.12 0.62", "Ta 3.87 6.12 0.62", "Ta 4.78 3.46 1.21", "Ta 9.24 3.46 1.21", "Ta 2.34 1.80 1.62", "Ta 9.29 0.22 1.76", "Ta 4.73 0.22 1.76", "Ta 7.01 1.88 1.88", "Ta 7.01 7.25 2.58", "Ta 2.34 7.39 2.66", "Ta 2.34 4.31 2.90", "Ta 9.26 5.74 3.14", "Ta 4.76 5.74 3.14", "Ta 7.01 4.10 3.47", "Ta 4.65 2.52 3.87", "Ta 0.02 2.52 3.87", "Ta 2.34 0.98 4.31", "Ta 7.01 0.93 4.38", "Ta 4.65 -0.59 4.77", "Ta 0.02 -0.59 4.77", "Ta 2.34 6.33 5.25", "Ta 7.01 6.36 5.28", "Ta 4.69 4.76 5.70", "Ta 9.33 4.76 5.70", "Ta 2.34 3.20 5.99", "Ta 7.01 3.19 6.16", "Ta 0.00 1.60 6.59", "Ta 4.67 1.60 6.59", "Ta 2.34 0.00 7.00", "Ta 7.01 0.00 7.05", "Ta 9.34 6.99 7.46", "Ta 4.68 6.99 7.46", "Ta 2.34 5.40 7.90", "Ta 7.01 5.39 8.06", "Ta 4.65 3.83 8.36", "Ta 0.02 3.83 8.36", "Ta 2.34 2.23 8.77", "Ta 7.01 2.26 8.80", "Ta 4.70 0.59 9.28", "Ta 9.32 0.59 9.28", "Ta 2.34 -0.93 9.67", "Ta 7.01 -0.98 9.74", "Ta 4.70 6.06 10.18", "Ta 9.32 6.06 10.18", "Ta 2.34 4.48 10.58", "Ta 0.09 2.85 10.92", "Ta 4.58 2.85 10.92", "Ta 7.01 4.27 11.15", "Ta 7.01 1.19 11.39", "Ta 2.34 1.34 11.47", "Ta 2.34 6.71 12.17", "Ta 0.06 -0.22 12.29", "Ta 4.61 -0.22 12.29", "Ta 7.01 -1.80 12.43", "Ta 4.57 5.12 12.84", "Ta 0.11 5.12 12.84", "Ta 8.55 2.46 13.43", "Ta 5.47 2.46 13.43", "Ta 2.34 3.17 13.73", "Ta 2.34 0.28 14.12", "Ta 7.01 0.27 14.21", "Ta 7.01 4.70 14.24", "Ta 2.34 5.94 14.65", "Ta 5.21 -1.73 15.19", "Ta 8.81 -1.73 15.19", "Ta 0.14 1.07 15.60", "Ta 4.54 1.07 15.60", "Ta 4.58 4.07 15.61", "Ta 0.10 4.07 15.61", "Ta 7.01 2.40 16.27", "Ta 2.34 -0.65 16.84", "Ta 2.34 2.20 16.90", "Ta 7.01 5.17 16.98", "Ta 7.01 -0.50 17.02", "Ta 2.34 4.97 17.07", "Ta 4.66 -2.54 18.21", "Ta 0.01 -2.54 18.21", "Ta 9.30 3.15 18.25", "Ta 4.72 3.15 18.25", "Ta 4.64 0.30 18.27", "Ta 0.04 0.30 18.27", "Ta 7.01 1.30 19.51", "Ta 7.01 -1.61 19.60", "Ta 2.34 -1.62 19.60", "Ta 2.34 1.25 19.60", "Ta 7.01 4.16 19.62", "Ta 2.34 4.08 19.65", "Ta 0.00 5.09 20.93", "Ta 4.67 5.09 20.93", "Ta 0.00 2.22 20.94", "Ta 4.67 2.22 20.94", "Ta 9.35 -0.65 20.94", "Ta 4.68 -0.65 20.94", "Ta 7.01 0.37 22.22", "Ta 2.34 0.28 22.25", "Ta 2.34 -2.53 22.28", "Ta 7.01 -2.52 22.27", "Ta 7.01 3.19 22.27", "Ta 2.34 3.15 22.36", "Ta 4.71 4.14 23.60", "Ta 9.31 4.14 23.60", "Ta 0.05 1.30 23.62", "Ta 4.62 1.30 23.62", "Ta 4.68 -1.60 23.67", "Ta 9.34 -1.60 23.67", "Ta 7.01 -0.53 24.80", "Ta 2.34 -3.64 24.86", "Ta 2.34 -0.72 24.89", "Ta 7.01 2.25 24.97", "Ta 7.01 -3.49 25.03", "Ta 2.34 2.04 25.60", "Ta 4.77 0.37 26.26", "Ta 9.25 0.37 26.26", "Ta 9.21 3.37 26.27", "Ta 4.81 3.37 26.27", "Ta 4.14 -2.41 26.69", "Ta 0.53 -2.41 26.69", "Ta 7.01 -1.50 27.22", "Ta 2.34 -0.25 27.63", "Ta 2.34 4.18 27.66", "Ta 7.01 4.16 27.75"]}, "notes_on_the_results": {"doubts": ["The grains are distorted even in their middles (an atom's neighbours lie up to 0.18 Å from their places), so the two boundaries interact. ", "Its other forms may differ from it only in their grains' thickness.", "In r²SCAN the cleaved cell is spin-polarised."]}, "run_times": ["search for the boundary's low forms, on the learned potential NEP89 (in LAMMPS) and the learned potential PET-MAD, 4 runs: 418 to 826 s each on 16 vCPUs (AMD EPYC).", "r²SCAN relaxation of the bulk, in our DFT code (1 atoms): 16 s on 16 vCPUs (AMD EPYC).", "r²SCAN relaxation of one form of the boundary, with single points of it and of the perfect crystal, in our DFT code, 4 runs (60 to 122 atoms): 313 to 950 s each on 16 vCPUs (AMD EPYC).", "r²SCAN single points of the bicrystal and the perfect crystal, in our DFT code (122 atoms): 2,285 s on 32 vCPUs (AMD EPYC).", "search for the weakest cut, on the learned potential PET-MAD (122 atoms): 78 s on 16 vCPUs (AMD EPYC).", "r²SCAN relaxation and single point of the cleaved cell, in our DFT code, 2 runs (122 atoms): 6,865 to 30,519 s each on 32 vCPUs (AMD EPYC, AMD EPYC 9755).", "PBEsol relaxation of the bulk, in our DFT code (1 atoms): 15 s on 16 vCPUs (AMD EPYC).", "PBEsol single points of the bicrystal and the perfect crystal, in our DFT code, in which at least one calculation stopped for want of memory: 4,007 s on 16 vCPUs (Intel Xeon).", "PBEsol single points of the bicrystal and the perfect crystal, in our DFT code (122 atoms): 72 s on one H100.", "PBEsol single point of the cleaved cell, in our DFT code (122 atoms): 51 s on one H100.", "RPBE relaxation of the bulk, in our DFT code (1 atoms): 19 s on 16 vCPUs (AMD EPYC).", "RPBE single points of the bicrystal and the perfect crystal, in our DFT code, in which at least one calculation stopped for want of memory: 376 s on 16 vCPUs (AMD EPYC).", "RPBE single points of the bicrystal and the perfect crystal, in our DFT code (122 atoms): 73 s on one H100.", "RPBE single point of the cleaved cell, in our DFT code (122 atoms): 119 s on one H100.", "r²SCAN single points of the bicrystal and the perfect crystal, in our DFT code, 2 runs (114 to 116 atoms): 126 to 127 s each on one H100.", "search for the perfect crystal's weakest flat cut, on the learned potential PET-MAD (32 atoms): 20 s on 8 vCPUs (AMD EPYC).", "r²SCAN relaxation and single point of the cleaved cell, in our DFT code (32 atoms): 4,674 s on 16 vCPUs (Intel Xeon).", "r²SCAN relaxation and single point of the cleaved cell, in our DFT code (11 atoms): 1,117 s on 8 vCPUs (Intel Xeon)."]}